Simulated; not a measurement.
{"formula": "Tl2MgCr3F12", "space_group": "R-3m", "property": "relaxed structure and formation energy", "method": {"name": "r²SCAN+U (U = 1 eV on Cr)", "program": "our DFT code", "known_error": "On oxides and halides with a U in our tests, it missed measured formation enthalpies by 0.03 eV per atom and volumes by 1% on average. Its competing phases and elements may have used any of our builds. Put on one zero, their energies agreed within 0.13 meV per atom in nine of ten, but about one magnetic run in fifty ended in another state."}, "notes": ["The values with spin–orbit coupling rest on a further run, with no atom moved and the spins started along c. All the others leave it out. In our tests on six compounds, our DFT code and VASP differed by 0.01 eV per atom on average in the coupling's effect on the formation energy.", "The hull is built from a list of measured and predicted phases of these elements, in the same method. Most of those were relaxed by a learned potential and then loosely by DFT, which in a few left the potential's cell as it was.", "The energies of the metals with a U, and of O₂, F₂ and Cl₂, each have a shift that is fitted to measured formation enthalpies.", "In our tests on fluorides of Cr and Co, the method favoured the metal's higher valence by about 0.2 eV per metal atom, which bears on the energy above the hull.", "The states at the Fermi level are averaged over about 0.1 eV.", "A label such as F1 counts that element's sites, in the structure's order.", "The formation energy is relative to hcp Tl, hcp Mg, Cr's fitted energy and F₂'s fitted energy.", "Our list of phases has no other structure of this formula, so none was compared.", "r²SCAN+U can choose the wrong magnetic order, or give one to a crystal that really has none."], "caution": "Some of these results are doubtful; see the notes after them.", "values": {"formation_energy_eV_per_atom": -2.901, "energy_above_hull_meV_per_atom": 9, "band_gap_eV": 0.0, "states_at_fermi_level_per_eV_per_atom": 0.24, "unenhanced_sommerfeld_coefficient_mJ_per_K2_per_mol_of_atoms": 0.57, "density_g_per_cm3": 4.88, "volume_Å3_per_atom": 15.46, "magnetic_order": "ferromagnetic", "kind_of_order_is_decided_in_this_method": false, "net_moment_μB_per_formula_unit": 10.0, "formation_energy_with_spin_orbit_eV_per_atom": -2.878, "band_gap_with_spin_orbit_eV": 0.0, "states_at_fermi_level_with_spin_orbit_per_eV_per_atom": 0.24, "dimensions_of_bonding": 3, "is_polar": false, "nearest_neighbours_Å": {"Cr–F": 1.92, "Mg–F": 1.97, "Tl–F": 2.87}, "neighbours": {"Tl": "6 F (3 at 2.87 and 3 at 3.00 Å) [3 more F at 3.58 Å]", "Mg": "6 F at 1.97 Å [MgF₆ octahedron]", "Cr": "6 F (2 at 1.92 and 4 at 1.98 Å) [CrF₆ octahedron, angles 87 to 93°]", "F1": "2 Cr at 1.98 Å (138° apart) and 1 Tl at 3.00 Å", "F2": "1 Cr at 1.92 Å, 1 Mg at 1.97 Å and 1 Tl at 2.87 Å"}, "shortest_distances_of_other_pairs_Å": {"Mg–Cr": 3.63, "Cr–Cr": 3.7, "Tl–Cr": 3.7}, "lowest_mixture_of_other_formulas": [{"formula": "TlCrF4", "space_group": "C2/c", "share_of_atoms": 0.667, "formation_energy_eV_per_atom": -2.726, "structure_is_by_analogy": true}, {"formula": "MgF2", "space_group": "P4_2/mnm", "share_of_atoms": 0.167, "formation_energy_eV_per_atom": -3.849, "structure_is_from": "the Materials Project"}, {"formula": "CrF3", "space_group": "R-3c", "share_of_atoms": 0.148, "formation_energy_eV_per_atom": -3.044, "structure_is_from": "the Materials Project"}, {"formula": "Cr", "share_of_atoms": 0.018}], "energy_above_that_mixture_meV_per_atom": 9}, "structure": {"cell": {"a": 7.395, "c": 17.624}, "sites": [["Tl", "6c", 0, 0, 0.3382], ["Mg", "3a", 0, 0, 0], ["Cr", "9d", 0.5, 0, 0.5], ["F", "18h", 0.1239, 0.8761, 0.1935], ["F", "18h", 0.1285, 0.8715, 0.9385]], "relaxed_in": "r²SCAN+U (U = 1 eV on Cr)", "before_relaxation": {"source": "a calculated one from the Alexandria database", "space_group": "R-3m", "cell": {"a": 7.525, "c": 17.932}, "sites": [["Tl", "6c", 0, 0, 0.3408], ["Mg", "3a", 0, 0, 0], ["Cr", "9d", 0.5, 0, 0.5], ["F", "18h", 0.1245, 0.8755, 0.1932], ["F", "18h", 0.1286, 0.8714, 0.9388]]}}, "notes_on_the_results": {"notes": ["DFT reaches this structure both by itself and after a learned potential has taken the relaxation's first steps. No distortion of lower symmetry was looked for, except any that an order of spins or orbitals brings, so the crystal may be unstable against one.", "Through its 6 F, Tl shares faces with 3 Cr, and corners with 3 Mg. Through its 6 F, Mg shares corners with 6 Tl and 6 Cr. Through its 6 F, Cr shares faces with 2 Tl, and corners with 2 Mg and 4 Cr (Cr–F–Cr 138°).", "The lowest calculated mixture of competing phases rests on the fitted energy of Cr, with which that metal's compounds are usually off by 0.1 eV for each of its atoms, and seldom by over 0.3. Alloys and other metal-rich compounds of Cr are left out in r²SCAN+U, and one of them might lower the mixture.", "The magnetic order is undecided, since the lowest states are too close to rank with confidence.", "Occupations of the d shells' natural orbitals, out of 1 for each spin, with U = 1 eV on Cr: Cr, majority 0.98 × 3, 0.47, 0.23 and minority 0.17, 0.14, 0.07 × 2, 0.06.", "The electrons with a U may settle in several states, and this is the lowest that a search found in this cell.", "Its Fermi level lies about 0.2 eV above a gap of about 2.2 eV, with 1 electron between them for every 18 atoms.", "The crystal comes out as a metal with its U, which suits insulators: a U favours moments, and an order of charges or orbitals that would open a gap can be missed."]}, "run_times": {"relaxation_and_ground_state": ["The learned potential PET-OMat, first guess at the structure, which DFT may not use (18 atoms): 13 s on 4 vCPUs (AMD EPYC).", "Our DFT code, r²SCAN+U single point, 8 runs (18 atoms): from 14 s (98 k-points, light settings) to 30 s (50 k-points, spin-polarised) on 4 vCPUs (Intel Xeon), summing to 3.0 min.", "Our DFT code, r²SCAN+U single point, 8 runs (spin-polarised, light settings): from 5 s (36 atoms, 49 k-points) to 56 s (36 atoms, 64 k-points) on 16 vCPUs, summing to 2.8 min.", "Our DFT code, r²SCAN+U search for the lowest filling of the orbitals, 3 runs (18 atoms, 2×2×2 k-mesh, spin-polarised, light settings): 16 to 20 s each on 4 vCPUs (Intel Xeon), summing to 55 s.", "Our DFT code, r²SCAN+U relaxation, 5 runs (spin-polarised): from 11 s (18 atoms, 7×7×7 k-mesh, 2 steps) to 80 s (36 atoms, 200 k-points, 2 steps) on 16 vCPUs, summing to 2.6 min.", "Our DFT code, r²SCAN+U single point with band energies, 2 runs (18 atoms, 400 k-points, spin-polarised): 12 s (bands at 39 k-points) and 14 s (bands at 101 k-points) on 16 vCPUs (AMD EPYC).", "Our DFT code, r²SCAN+U single point with density of states (18 atoms, 4×4×4 k-mesh, 8×8×8 k-mesh for the density of states, spin-polarised): 22 s on 16 vCPUs (Intel Xeon).", "Our DFT code, r²SCAN+U+SOC single point with density of states (18 atoms, 4×4×4 k-mesh, 8×8×8 k-mesh for the density of states): 60 s on 16 vCPUs (Intel Xeon).", "Together these used 2.2 vCPU-hours."]}}